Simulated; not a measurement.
{"series": "on amorphous SiO₂ with 4.1 OH per nm²: first SiL₄ binds at O–H and loses L as HL; and in this step H₂O replaces the grafted group's L with OH, releasing HL", "what_changes": "the ligand L", "about": "These values are gathered from the members' own records, and the series may have further members that aren't given here. A pair of members is compared in the methods that have both. The methods disagree on it if two put it in opposite orders, each by more than any stated margin, and it's otherwise too close to tell if one is within that margin. Signs are counted likewise. A percentage is null where the mean size is within the margin. Agreement between methods doesn't show that they're right.", "quantities": [{"quantity": "the barrier from the lowest earlier minimum on the surface to the saddle, in eV", "methods_and_checks": [{"for": ["I", "NMe₂"], "about": "Plane-wave PAW DFT on slabs in VASP 6.6.1, with no zero-point terms. A learned potential proposed the structures, r²SCAN+rVV10 converged them, and any other method is a single point on those. This sort of step missed our check against measurements. Against 4 measured apparent activation energies, of silanes with silica's OH and of water with Al–CH₃, with zero-point terms added, r²SCAN+rVV10 was off by 0.27 eV on average (31% of their mean size), and too low in 2. On the same structures the error was 0.26 eV (30%) in HSE06-D3(BJ), 0.28 eV (33%) in rev-vdW-DF2, 0.48 eV (56%) in RPBE. Of 5 differences over 0.3 eV between those cases, r²SCAN+rVV10 had the right sign in 3, and was off by 0.45 eV (55%) on average. One reference was measured in supercritical CO₂, and one is our slope through two measured rates. No barrier of a metal precursor, or on a nitride, was checked. As a rough test of energies, one molecule's ligand exchanges in r²SCAN+rVV10 released this share of a whole cycle's measured heat, which includes the film's condensation: 72% for Al₂O₃. These checks, and any counts of repeated searches, are from calculations in our DFT code, another code. On our DFT code's structures for 81 cases, VASP's barriers and energies differed from that code's by a mean 0.016 eV in r²SCAN+rVV10 (1.4% of their mean size), by 0.009 eV or less in HSE06-D3(BJ) and RPBE (under 1%), and by 0.031 eV in rev-vdW-DF2 (3%). In the 38 quickest of 64 cases that were repeated whole, r²SCAN+rVV10's values differed by a median 0.013 eV (1%). But three of those searches ended with another path or site, and had values up to fourfold, or 1.5 eV, apart. RPBE has no dispersion term, so can put a state that dispersion binds, as it does a large adsorbed molecule, far too high. The methods' agreement is therefore also counted without it. A value “on a cluster” is a hybrid's on the slab, corrected to the named method on a cluster that is cut from it, and so isn't independent of that hybrid's."}, {"for": ["NCO"], "about": "Plane-wave PAW DFT on slabs in VASP 6.6.1, with no zero-point terms. A learned potential proposed the structures, r²SCAN+rVV10 converged them, and any other method is a single point on those. This sort of step missed our check against measurements. Against 4 measured apparent activation energies, of silanes with silica's OH and of water with Al–CH₃, with zero-point terms added, r²SCAN+rVV10 was off by 0.27 eV on average (31% of their mean size), and too low in 2. On the same structures the error was 0.26 eV (30%) in HSE06-D3(BJ), 0.28 eV (33%) in rev-vdW-DF2, 0.48 eV (56%) in RPBE. Of 5 differences over 0.3 eV between those cases, r²SCAN+rVV10 had the right sign in 3, and was off by 0.45 eV (55%) on average. One reference was measured in supercritical CO₂, and one is our slope through two measured rates. No barrier of a metal precursor, or on a nitride, was checked. As a rough test of energies, one molecule's ligand exchanges in r²SCAN+rVV10 released this share of a whole cycle's measured heat, which includes the film's condensation: 72% for Al₂O₃. These checks, and any counts of repeated searches, are from calculations in our DFT code, another code. On our DFT code's structures for 81 cases, VASP's barriers and energies differed from that code's by a mean 0.016 eV in r²SCAN+rVV10 (1.4% of their mean size), by 0.009 eV or less in HSE06-D3(BJ) and RPBE (under 1%), and by 0.031 eV in rev-vdW-DF2 (3%). In the 38 quickest of 64 cases that were repeated whole, r²SCAN+rVV10's values differed by a median 0.013 eV (1%). But three of those searches ended with another path or site, and had values up to fourfold, or 1.5 eV, apart. RPBE has no dispersion term, so can put a state that dispersion binds, as it does a large adsorbed molecule, far too high. The methods' agreement is therefore also counted without it."}], "members": [{"member": "I", "note": "Its own record lists a doubt. It lies at whichever site of one amorphous patch its own search chose, so a difference from another member can be that of their sites. Its saddle is very loose, or another motion's.", "r²SCAN+rVV10": 0.68, "CCSD(T) on a cluster": 0.87, "HSE06-D3(BJ)": 0.79, "rev-vdW-DF2": 0.72, "RPBE": 1.07, "ωB97M-V on a cluster": 0.78}, {"member": "NCO", "note": "Its own record lists a doubt. It lies at whichever site of one amorphous patch its own search chose, so a difference from another member can be that of their sites.", "r²SCAN+rVV10": 0.8, "HSE06-D3(BJ)": 0.93, "rev-vdW-DF2": 0.76, "RPBE": 1.06}, {"member": "NMe₂", "note": "Only a later part of the step has a saddle."}], "agreement": {"margin": 0.03, "all methods but CCSD(T) on a cluster and RPBE and ωB97M-V on a cluster": {"on_each_member's_sign": {"agree": 2, "disagree": 0}, "on_each_pair's_order": {"agree": 1, "disagree": 0}}, "all methods": {"on_each_member's_sign": {"agree": 2, "disagree": 0}, "on_each_pair's_order": {"agree": 0, "disagree": 0, "too_close_to_tell": 1}}, "HSE06-D3(BJ) against r²SCAN+rVV10": {"on_each_member's_sign": {"agree": 2, "disagree": 0}, "on_each_pair's_order": {"agree": 1, "disagree": 0}, "mean_difference": 0.12, "mean_absolute_difference_as_percent_of_the_mean_size": 16.2, "mean_absolute_difference_in_changes_between_members_as_percent_of_their_mean_size": 16.7}, "rev-vdW-DF2 against r²SCAN+rVV10": {"on_each_member's_sign": {"agree": 2, "disagree": 0}, "on_each_pair's_order": {"agree": 1, "disagree": 0}, "mean_difference": 0.0, "mean_absolute_difference_as_percent_of_the_mean_size": 5.4, "mean_absolute_difference_in_changes_between_members_as_percent_of_their_mean_size": 66.7}, "RPBE against r²SCAN+rVV10": {"on_each_member's_sign": {"agree": 2, "disagree": 0}, "on_each_pair's_order": {"agree": 0, "disagree": 0, "too_close_to_tell": 1}, "mean_difference": 0.325, "mean_absolute_difference_as_percent_of_the_mean_size": 43.9, "mean_absolute_difference_in_changes_between_members_as_percent_of_their_mean_size": 108.3}}}, {"quantity": "the largest rise on the whole way from the reactants to the products, any desorption included, in eV", "methods_and_checks": [{"for": ["I", "NMe₂"], "about": "Plane-wave PAW DFT on slabs in VASP 6.6.1, with no zero-point terms. A learned potential proposed the structures, r²SCAN+rVV10 converged them, and any other method is a single point on those. This sort of step missed our check against measurements. Against 4 measured apparent activation energies, of silanes with silica's OH and of water with Al–CH₃, with zero-point terms added, r²SCAN+rVV10 was off by 0.27 eV on average (31% of their mean size), and too low in 2. On the same structures the error was 0.26 eV (30%) in HSE06-D3(BJ), 0.28 eV (33%) in rev-vdW-DF2, 0.48 eV (56%) in RPBE. Of 5 differences over 0.3 eV between those cases, r²SCAN+rVV10 had the right sign in 3, and was off by 0.45 eV (55%) on average. One reference was measured in supercritical CO₂, and one is our slope through two measured rates. No barrier of a metal precursor, or on a nitride, was checked. As a rough test of energies, one molecule's ligand exchanges in r²SCAN+rVV10 released this share of a whole cycle's measured heat, which includes the film's condensation: 72% for Al₂O₃. These checks, and any counts of repeated searches, are from calculations in our DFT code, another code. On our DFT code's structures for 81 cases, VASP's barriers and energies differed from that code's by a mean 0.016 eV in r²SCAN+rVV10 (1.4% of their mean size), by 0.009 eV or less in HSE06-D3(BJ) and RPBE (under 1%), and by 0.031 eV in rev-vdW-DF2 (3%). In the 38 quickest of 64 cases that were repeated whole, r²SCAN+rVV10's values differed by a median 0.013 eV (1%). But three of those searches ended with another path or site, and had values up to fourfold, or 1.5 eV, apart. RPBE has no dispersion term, so can put a state that dispersion binds, as it does a large adsorbed molecule, far too high. The methods' agreement is therefore also counted without it. A value “on a cluster” is a hybrid's on the slab, corrected to the named method on a cluster that is cut from it, and so isn't independent of that hybrid's."}, {"for": ["NCO"], "about": "Plane-wave PAW DFT on slabs in VASP 6.6.1, with no zero-point terms. A learned potential proposed the structures, r²SCAN+rVV10 converged them, and any other method is a single point on those. This sort of step missed our check against measurements. Against 4 measured apparent activation energies, of silanes with silica's OH and of water with Al–CH₃, with zero-point terms added, r²SCAN+rVV10 was off by 0.27 eV on average (31% of their mean size), and too low in 2. On the same structures the error was 0.26 eV (30%) in HSE06-D3(BJ), 0.28 eV (33%) in rev-vdW-DF2, 0.48 eV (56%) in RPBE. Of 5 differences over 0.3 eV between those cases, r²SCAN+rVV10 had the right sign in 3, and was off by 0.45 eV (55%) on average. One reference was measured in supercritical CO₂, and one is our slope through two measured rates. No barrier of a metal precursor, or on a nitride, was checked. As a rough test of energies, one molecule's ligand exchanges in r²SCAN+rVV10 released this share of a whole cycle's measured heat, which includes the film's condensation: 72% for Al₂O₃. These checks, and any counts of repeated searches, are from calculations in our DFT code, another code. On our DFT code's structures for 81 cases, VASP's barriers and energies differed from that code's by a mean 0.016 eV in r²SCAN+rVV10 (1.4% of their mean size), by 0.009 eV or less in HSE06-D3(BJ) and RPBE (under 1%), and by 0.031 eV in rev-vdW-DF2 (3%). In the 38 quickest of 64 cases that were repeated whole, r²SCAN+rVV10's values differed by a median 0.013 eV (1%). But three of those searches ended with another path or site, and had values up to fourfold, or 1.5 eV, apart. RPBE has no dispersion term, so can put a state that dispersion binds, as it does a large adsorbed molecule, far too high. The methods' agreement is therefore also counted without it."}], "members": [{"member": "I", "note": "Its own record lists a doubt. It lies at whichever site of one amorphous patch its own search chose, so a difference from another member can be that of their sites. Its saddle is very loose, or another motion's.", "r²SCAN+rVV10": 0.68, "CCSD(T) on a cluster": 0.87, "HSE06-D3(BJ)": 0.79, "rev-vdW-DF2": 0.72, "RPBE": 1.07, "ωB97M-V on a cluster": 0.78}, {"member": "NCO", "note": "Its own record lists a doubt. It lies at whichever site of one amorphous patch its own search chose, so a difference from another member can be that of their sites.", "r²SCAN+rVV10": 0.8, "HSE06-D3(BJ)": 0.93, "rev-vdW-DF2": 0.76, "RPBE": 1.06}, {"member": "NMe₂", "note": "Only a later part of the step has a saddle."}], "agreement": {"margin": 0.03, "all methods but CCSD(T) on a cluster and RPBE and ωB97M-V on a cluster": {"on_each_member's_sign": {"agree": 2, "disagree": 0}, "on_each_pair's_order": {"agree": 1, "disagree": 0}}, "all methods": {"on_each_member's_sign": {"agree": 2, "disagree": 0}, "on_each_pair's_order": {"agree": 0, "disagree": 0, "too_close_to_tell": 1}}, "HSE06-D3(BJ) against r²SCAN+rVV10": {"on_each_member's_sign": {"agree": 2, "disagree": 0}, "on_each_pair's_order": {"agree": 1, "disagree": 0}, "mean_difference": 0.12, "mean_absolute_difference_as_percent_of_the_mean_size": 16.2, "mean_absolute_difference_in_changes_between_members_as_percent_of_their_mean_size": 16.7}, "rev-vdW-DF2 against r²SCAN+rVV10": {"on_each_member's_sign": {"agree": 2, "disagree": 0}, "on_each_pair's_order": {"agree": 1, "disagree": 0}, "mean_difference": 0.0, "mean_absolute_difference_as_percent_of_the_mean_size": 5.4, "mean_absolute_difference_in_changes_between_members_as_percent_of_their_mean_size": 66.7}, "RPBE against r²SCAN+rVV10": {"on_each_member's_sign": {"agree": 2, "disagree": 0}, "on_each_pair's_order": {"agree": 0, "disagree": 0, "too_close_to_tell": 1}, "mean_difference": 0.325, "mean_absolute_difference_as_percent_of_the_mean_size": 43.9, "mean_absolute_difference_in_changes_between_members_as_percent_of_their_mean_size": 108.3}}}, {"quantity": "the saddle's energy from the gas, in eV", "methods_and_checks": [{"for": ["I", "NMe₂"], "about": "Plane-wave PAW DFT on slabs in VASP 6.6.1, with no zero-point terms. A learned potential proposed the structures, r²SCAN+rVV10 converged them, and any other method is a single point on those. This sort of step missed our check against measurements. Against 4 measured apparent activation energies, of silanes with silica's OH and of water with Al–CH₃, with zero-point terms added, r²SCAN+rVV10 was off by 0.27 eV on average (31% of their mean size), and too low in 2. On the same structures the error was 0.26 eV (30%) in HSE06-D3(BJ), 0.28 eV (33%) in rev-vdW-DF2, 0.48 eV (56%) in RPBE. Of 5 differences over 0.3 eV between those cases, r²SCAN+rVV10 had the right sign in 3, and was off by 0.45 eV (55%) on average. One reference was measured in supercritical CO₂, and one is our slope through two measured rates. No barrier of a metal precursor, or on a nitride, was checked. As a rough test of energies, one molecule's ligand exchanges in r²SCAN+rVV10 released this share of a whole cycle's measured heat, which includes the film's condensation: 72% for Al₂O₃. These checks, and any counts of repeated searches, are from calculations in our DFT code, another code. On our DFT code's structures for 81 cases, VASP's barriers and energies differed from that code's by a mean 0.016 eV in r²SCAN+rVV10 (1.4% of their mean size), by 0.009 eV or less in HSE06-D3(BJ) and RPBE (under 1%), and by 0.031 eV in rev-vdW-DF2 (3%). In the 38 quickest of 64 cases that were repeated whole, r²SCAN+rVV10's values differed by a median 0.013 eV (1%). But three of those searches ended with another path or site, and had values up to fourfold, or 1.5 eV, apart. RPBE has no dispersion term, so can put a state that dispersion binds, as it does a large adsorbed molecule, far too high. The methods' agreement is therefore also counted without it. A value “on a cluster” is a hybrid's on the slab, corrected to the named method on a cluster that is cut from it, and so isn't independent of that hybrid's."}, {"for": ["NCO"], "about": "Plane-wave PAW DFT on slabs in VASP 6.6.1, with no zero-point terms. A learned potential proposed the structures, r²SCAN+rVV10 converged them, and any other method is a single point on those. This sort of step missed our check against measurements. Against 4 measured apparent activation energies, of silanes with silica's OH and of water with Al–CH₃, with zero-point terms added, r²SCAN+rVV10 was off by 0.27 eV on average (31% of their mean size), and too low in 2. On the same structures the error was 0.26 eV (30%) in HSE06-D3(BJ), 0.28 eV (33%) in rev-vdW-DF2, 0.48 eV (56%) in RPBE. Of 5 differences over 0.3 eV between those cases, r²SCAN+rVV10 had the right sign in 3, and was off by 0.45 eV (55%) on average. One reference was measured in supercritical CO₂, and one is our slope through two measured rates. No barrier of a metal precursor, or on a nitride, was checked. As a rough test of energies, one molecule's ligand exchanges in r²SCAN+rVV10 released this share of a whole cycle's measured heat, which includes the film's condensation: 72% for Al₂O₃. These checks, and any counts of repeated searches, are from calculations in our DFT code, another code. On our DFT code's structures for 81 cases, VASP's barriers and energies differed from that code's by a mean 0.016 eV in r²SCAN+rVV10 (1.4% of their mean size), by 0.009 eV or less in HSE06-D3(BJ) and RPBE (under 1%), and by 0.031 eV in rev-vdW-DF2 (3%). In the 38 quickest of 64 cases that were repeated whole, r²SCAN+rVV10's values differed by a median 0.013 eV (1%). But three of those searches ended with another path or site, and had values up to fourfold, or 1.5 eV, apart. RPBE has no dispersion term, so can put a state that dispersion binds, as it does a large adsorbed molecule, far too high. The methods' agreement is therefore also counted without it."}], "members": [{"member": "I", "note": "Its own record lists a doubt. It lies at whichever site of one amorphous patch its own search chose, so a difference from another member can be that of their sites. Its saddle is very loose, or another motion's.", "r²SCAN+rVV10": 0.13, "CCSD(T) on a cluster": 0.38, "HSE06-D3(BJ)": 0.27, "rev-vdW-DF2": 0.2, "RPBE": 0.77, "ωB97M-V on a cluster": 0.28}, {"member": "NCO", "note": "Its own record lists a doubt. It lies at whichever site of one amorphous patch its own search chose, so a difference from another member can be that of their sites.", "r²SCAN+rVV10": 0.23, "HSE06-D3(BJ)": 0.43, "rev-vdW-DF2": 0.25, "RPBE": 0.91}, {"member": "NMe₂", "note": "Only a later part of the step has a saddle."}], "agreement": {"margin": 0.03, "all methods but CCSD(T) on a cluster and RPBE and ωB97M-V on a cluster": {"on_each_member's_sign": {"agree": 2, "disagree": 0}, "on_each_pair's_order": {"agree": 1, "disagree": 0}}, "all methods": {"on_each_member's_sign": {"agree": 2, "disagree": 0}, "on_each_pair's_order": {"agree": 1, "disagree": 0}}, "HSE06-D3(BJ) against r²SCAN+rVV10": {"on_each_member's_sign": {"agree": 2, "disagree": 0}, "on_each_pair's_order": {"agree": 1, "disagree": 0}, "mean_difference": 0.17, "mean_absolute_difference_as_percent_of_the_mean_size": 94.4, "mean_absolute_difference_in_changes_between_members_as_percent_of_their_mean_size": 60.0}, "rev-vdW-DF2 against r²SCAN+rVV10": {"on_each_member's_sign": {"agree": 2, "disagree": 0}, "on_each_pair's_order": {"agree": 1, "disagree": 0}, "mean_difference": 0.045, "mean_absolute_difference_as_percent_of_the_mean_size": 25.0, "mean_absolute_difference_in_changes_between_members_as_percent_of_their_mean_size": 50.0}, "RPBE against r²SCAN+rVV10": {"on_each_member's_sign": {"agree": 2, "disagree": 0}, "on_each_pair's_order": {"agree": 1, "disagree": 0}, "mean_difference": 0.66, "mean_absolute_difference_as_percent_of_the_mean_size": 366.7, "mean_absolute_difference_in_changes_between_members_as_percent_of_their_mean_size": 40.0}}}, {"quantity": "the adsorption energy, in eV", "methods_and_checks": [{"for": ["I", "NMe₂"], "about": "Plane-wave PAW DFT on slabs in VASP 6.6.1, with no zero-point terms. A learned potential proposed the structures, r²SCAN+rVV10 converged them, and any other method is a single point on those. This sort of step missed our check against measurements. Against 4 measured apparent activation energies, of silanes with silica's OH and of water with Al–CH₃, with zero-point terms added, r²SCAN+rVV10 was off by 0.27 eV on average (31% of their mean size), and too low in 2. On the same structures the error was 0.26 eV (30%) in HSE06-D3(BJ), 0.28 eV (33%) in rev-vdW-DF2, 0.48 eV (56%) in RPBE. Of 5 differences over 0.3 eV between those cases, r²SCAN+rVV10 had the right sign in 3, and was off by 0.45 eV (55%) on average. One reference was measured in supercritical CO₂, and one is our slope through two measured rates. No barrier of a metal precursor, or on a nitride, was checked. As a rough test of energies, one molecule's ligand exchanges in r²SCAN+rVV10 released this share of a whole cycle's measured heat, which includes the film's condensation: 72% for Al₂O₃. These checks, and any counts of repeated searches, are from calculations in our DFT code, another code. On our DFT code's structures for 81 cases, VASP's barriers and energies differed from that code's by a mean 0.016 eV in r²SCAN+rVV10 (1.4% of their mean size), by 0.009 eV or less in HSE06-D3(BJ) and RPBE (under 1%), and by 0.031 eV in rev-vdW-DF2 (3%). In the 38 quickest of 64 cases that were repeated whole, r²SCAN+rVV10's values differed by a median 0.013 eV (1%). But three of those searches ended with another path or site, and had values up to fourfold, or 1.5 eV, apart. RPBE has no dispersion term, so can put a state that dispersion binds, as it does a large adsorbed molecule, far too high. The methods' agreement is therefore also counted without it. A value “on a cluster” is a hybrid's on the slab, corrected to the named method on a cluster that is cut from it, and so isn't independent of that hybrid's."}, {"for": ["NCO"], "about": "Plane-wave PAW DFT on slabs in VASP 6.6.1, with no zero-point terms. A learned potential proposed the structures, r²SCAN+rVV10 converged them, and any other method is a single point on those. This sort of step missed our check against measurements. Against 4 measured apparent activation energies, of silanes with silica's OH and of water with Al–CH₃, with zero-point terms added, r²SCAN+rVV10 was off by 0.27 eV on average (31% of their mean size), and too low in 2. On the same structures the error was 0.26 eV (30%) in HSE06-D3(BJ), 0.28 eV (33%) in rev-vdW-DF2, 0.48 eV (56%) in RPBE. Of 5 differences over 0.3 eV between those cases, r²SCAN+rVV10 had the right sign in 3, and was off by 0.45 eV (55%) on average. One reference was measured in supercritical CO₂, and one is our slope through two measured rates. No barrier of a metal precursor, or on a nitride, was checked. As a rough test of energies, one molecule's ligand exchanges in r²SCAN+rVV10 released this share of a whole cycle's measured heat, which includes the film's condensation: 72% for Al₂O₃. These checks, and any counts of repeated searches, are from calculations in our DFT code, another code. On our DFT code's structures for 81 cases, VASP's barriers and energies differed from that code's by a mean 0.016 eV in r²SCAN+rVV10 (1.4% of their mean size), by 0.009 eV or less in HSE06-D3(BJ) and RPBE (under 1%), and by 0.031 eV in rev-vdW-DF2 (3%). In the 38 quickest of 64 cases that were repeated whole, r²SCAN+rVV10's values differed by a median 0.013 eV (1%). But three of those searches ended with another path or site, and had values up to fourfold, or 1.5 eV, apart. RPBE has no dispersion term, so can put a state that dispersion binds, as it does a large adsorbed molecule, far too high. The methods' agreement is therefore also counted without it."}], "members": [{"member": "I", "note": "Its own record lists a doubt. It lies at whichever site of one amorphous patch its own search chose, so a difference from another member can be that of their sites.", "r²SCAN+rVV10": -0.55, "CCSD(T) on a cluster": -0.49, "HSE06-D3(BJ)": -0.52, "rev-vdW-DF2": -0.52, "RPBE": -0.3, "ωB97M-V on a cluster": -0.5}, {"member": "NCO", "note": "Its own record lists a doubt. It lies at whichever site of one amorphous patch its own search chose, so a difference from another member can be that of their sites.", "r²SCAN+rVV10": -0.58, "HSE06-D3(BJ)": -0.5, "rev-vdW-DF2": -0.51, "RPBE": -0.15}, {"member": "NMe₂", "note": "Its own record lists a doubt. Its path starts with one bond already parted, for which no saddle was located. It lies at whichever site of one amorphous patch its own search chose, so a difference from another member can be that of their sites.", "r²SCAN+rVV10": -0.58, "CCSD(T) on a cluster": -0.5, "HSE06-D3(BJ)": -0.53, "rev-vdW-DF2": -0.54, "RPBE": -0.11, "ωB97M-V on a cluster": -0.5}], "agreement": {"margin": 0.03, "all methods but CCSD(T) on a cluster and RPBE and ωB97M-V on a cluster": {"on_each_member's_sign": {"agree": 3, "disagree": 0}, "on_each_pair's_order": {"agree": 0, "disagree": 0, "too_close_to_tell": 3}}, "all methods": {"on_each_member's_sign": {"agree": 3, "disagree": 0}, "on_each_pair's_order": {"agree": 0, "disagree": 0, "too_close_to_tell": 3}}, "HSE06-D3(BJ) against r²SCAN+rVV10": {"on_each_member's_sign": {"agree": 3, "disagree": 0}, "on_each_pair's_order": {"agree": 0, "disagree": 0, "too_close_to_tell": 3}, "mean_difference": 0.0533, "mean_absolute_difference_as_percent_of_the_mean_size": 9.4, "mean_absolute_difference_in_changes_between_members_as_percent_of_their_mean_size": null}, "rev-vdW-DF2 against r²SCAN+rVV10": {"on_each_member's_sign": {"agree": 3, "disagree": 0}, "on_each_pair's_order": {"agree": 0, "disagree": 0, "too_close_to_tell": 3}, "mean_difference": 0.0467, "mean_absolute_difference_as_percent_of_the_mean_size": 8.2, "mean_absolute_difference_in_changes_between_members_as_percent_of_their_mean_size": null}, "RPBE against r²SCAN+rVV10": {"on_each_member's_sign": {"agree": 3, "disagree": 0}, "on_each_pair's_order": {"agree": 0, "disagree": 0, "too_close_to_tell": 3}, "mean_difference": 0.383, "mean_absolute_difference_as_percent_of_the_mean_size": 67.3, "mean_absolute_difference_in_changes_between_members_as_percent_of_their_mean_size": null}, "CCSD(T) on a cluster against r²SCAN+rVV10": {"on_each_member's_sign": {"agree": 2, "disagree": 0}, "on_each_pair's_order": {"agree": 0, "disagree": 0, "too_close_to_tell": 1}, "mean_difference": 0.07, "mean_absolute_difference_as_percent_of_the_mean_size": 12.4, "mean_absolute_difference_in_changes_between_members_as_percent_of_their_mean_size": null}, "ωB97M-V on a cluster against r²SCAN+rVV10": {"on_each_member's_sign": {"agree": 2, "disagree": 0}, "on_each_pair's_order": {"agree": 0, "disagree": 0, "too_close_to_tell": 1}, "mean_difference": 0.065, "mean_absolute_difference_as_percent_of_the_mean_size": 11.5, "mean_absolute_difference_in_changes_between_members_as_percent_of_their_mean_size": null}}}, {"quantity": "the reaction energy, in eV", "methods_and_checks": [{"for": ["I", "NMe₂"], "about": "Plane-wave PAW DFT on slabs in VASP 6.6.1, with no zero-point terms. A learned potential proposed the structures, r²SCAN+rVV10 converged them, and any other method is a single point on those. This sort of step missed our check against measurements. Against 4 measured apparent activation energies, of silanes with silica's OH and of water with Al–CH₃, with zero-point terms added, r²SCAN+rVV10 was off by 0.27 eV on average (31% of their mean size), and too low in 2. On the same structures the error was 0.26 eV (30%) in HSE06-D3(BJ), 0.28 eV (33%) in rev-vdW-DF2, 0.48 eV (56%) in RPBE. Of 5 differences over 0.3 eV between those cases, r²SCAN+rVV10 had the right sign in 3, and was off by 0.45 eV (55%) on average. One reference was measured in supercritical CO₂, and one is our slope through two measured rates. No barrier of a metal precursor, or on a nitride, was checked. As a rough test of energies, one molecule's ligand exchanges in r²SCAN+rVV10 released this share of a whole cycle's measured heat, which includes the film's condensation: 72% for Al₂O₃. These checks, and any counts of repeated searches, are from calculations in our DFT code, another code. On our DFT code's structures for 81 cases, VASP's barriers and energies differed from that code's by a mean 0.016 eV in r²SCAN+rVV10 (1.4% of their mean size), by 0.009 eV or less in HSE06-D3(BJ) and RPBE (under 1%), and by 0.031 eV in rev-vdW-DF2 (3%). In the 38 quickest of 64 cases that were repeated whole, r²SCAN+rVV10's values differed by a median 0.013 eV (1%). But three of those searches ended with another path or site, and had values up to fourfold, or 1.5 eV, apart. RPBE has no dispersion term, so can put a state that dispersion binds, as it does a large adsorbed molecule, far too high. The methods' agreement is therefore also counted without it. A value “on a cluster” is a hybrid's on the slab, corrected to the named method on a cluster that is cut from it, and so isn't independent of that hybrid's."}, {"for": ["NCO"], "about": "Plane-wave PAW DFT on slabs in VASP 6.6.1, with no zero-point terms. A learned potential proposed the structures, r²SCAN+rVV10 converged them, and any other method is a single point on those. This sort of step missed our check against measurements. Against 4 measured apparent activation energies, of silanes with silica's OH and of water with Al–CH₃, with zero-point terms added, r²SCAN+rVV10 was off by 0.27 eV on average (31% of their mean size), and too low in 2. On the same structures the error was 0.26 eV (30%) in HSE06-D3(BJ), 0.28 eV (33%) in rev-vdW-DF2, 0.48 eV (56%) in RPBE. Of 5 differences over 0.3 eV between those cases, r²SCAN+rVV10 had the right sign in 3, and was off by 0.45 eV (55%) on average. One reference was measured in supercritical CO₂, and one is our slope through two measured rates. No barrier of a metal precursor, or on a nitride, was checked. As a rough test of energies, one molecule's ligand exchanges in r²SCAN+rVV10 released this share of a whole cycle's measured heat, which includes the film's condensation: 72% for Al₂O₃. These checks, and any counts of repeated searches, are from calculations in our DFT code, another code. On our DFT code's structures for 81 cases, VASP's barriers and energies differed from that code's by a mean 0.016 eV in r²SCAN+rVV10 (1.4% of their mean size), by 0.009 eV or less in HSE06-D3(BJ) and RPBE (under 1%), and by 0.031 eV in rev-vdW-DF2 (3%). In the 38 quickest of 64 cases that were repeated whole, r²SCAN+rVV10's values differed by a median 0.013 eV (1%). But three of those searches ended with another path or site, and had values up to fourfold, or 1.5 eV, apart. RPBE has no dispersion term, so can put a state that dispersion binds, as it does a large adsorbed molecule, far too high. The methods' agreement is therefore also counted without it."}], "members": [{"member": "I", "note": "Its own record lists a doubt. It lies at whichever site of one amorphous patch its own search chose, so a difference from another member can be that of their sites.", "r²SCAN+rVV10": -0.41, "CCSD(T) on a cluster": -0.29, "HSE06-D3(BJ)": -0.13, "rev-vdW-DF2": -0.27, "RPBE": -0.31, "ωB97M-V on a cluster": -0.28}, {"member": "NCO", "note": "Its own record lists a doubt. It lies at whichever site of one amorphous patch its own search chose, so a difference from another member can be that of their sites.", "r²SCAN+rVV10": -0.22, "HSE06-D3(BJ)": -0.09, "rev-vdW-DF2": -0.23, "RPBE": -0.44}, {"member": "NMe₂", "note": "Its own record lists a doubt. It lies at whichever site of one amorphous patch its own search chose, so a difference from another member can be that of their sites.", "r²SCAN+rVV10": -0.48, "HSE06-D3(BJ)": -0.41, "rev-vdW-DF2": -0.4, "RPBE": -0.82}], "agreement": {"margin": 0.03, "all methods but CCSD(T) on a cluster and RPBE and ωB97M-V on a cluster": {"on_each_member's_sign": {"agree": 3, "disagree": 0}, "on_each_pair's_order": {"agree": 3, "disagree": 0}}, "all methods": {"on_each_member's_sign": {"agree": 3, "disagree": 0}, "on_each_pair's_order": {"agree": 2, "disagree": 1}}, "HSE06-D3(BJ) against r²SCAN+rVV10": {"on_each_member's_sign": {"agree": 3, "disagree": 0}, "on_each_pair's_order": {"agree": 3, "disagree": 0}, "mean_difference": 0.16, "mean_absolute_difference_as_percent_of_the_mean_size": 43.2, "mean_absolute_difference_in_changes_between_members_as_percent_of_their_mean_size": 80.8}, "rev-vdW-DF2 against r²SCAN+rVV10": {"on_each_member's_sign": {"agree": 3, "disagree": 0}, "on_each_pair's_order": {"agree": 3, "disagree": 0}, "mean_difference": 0.07, "mean_absolute_difference_as_percent_of_the_mean_size": 20.7, "mean_absolute_difference_in_changes_between_members_as_percent_of_their_mean_size": 57.7}, "RPBE against r²SCAN+rVV10": {"on_each_member's_sign": {"agree": 3, "disagree": 0}, "on_each_pair's_order": {"agree": 2, "disagree": 1}, "mean_difference": -0.153, "mean_absolute_difference_as_percent_of_the_mean_size": 59.5, "mean_absolute_difference_in_changes_between_members_as_percent_of_their_mean_size": 169.2}}}]}